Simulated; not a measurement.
{"step": "Ru(EtCp)(dmpd)* → Ru(EtCp)* + dmpd*", "covered_by": "(EtCp)*, 2 in the cell, or 1.3 a nm²", "abbreviations": {"dmpd": "2,4-dimethylpentadienyl, C7H11", "EtCp": "ethylcyclopentadienyl, C7H9"}, "face": "Ru(0001)", "about": "Part of a network of reactions for the thermal atomic layer deposition of Ru on itself. The slab was cut from the crystal at rev-vdW-DF2's lattice (a = 2.711, c = 4.276 Å), and is 6.4 Å thick, with its lowest 50% of atoms held. In rev-vdW-DF2's tests of this slab with Cl, CO and an adatom, a finer k-mesh than the energies' moved an energy of adsorption by up to 0.01 eV (0.5%), a wider cell (where the site was the same) by 0.01 eV (0.6%), and more held layers by 0.07 eV (3.3%), where the percentages are of those energies' mean size.", "method": "Plane-wave PAW DFT in our DFT code. rev-vdW-DF2 made the structures and vibrations, from starts that learned potentials proposed, and r²SCAN+rVV10, optB88-vdW and RPBE are single points on those structures. optB88-vdW is close kin to rev-vdW-DF2, so their agreement shows little. RPBE has no dispersion, so it binds large fragments too weakly, to the slab and to each other. A star marks what is adsorbed. Energies are electronic, with no zero-point energy unless they say so. PET-MAD ran with D3 dispersion. The slab is Ru100, with its lowest 50 atoms held, in a cell of 1.59 nm² by 27.5 Å, with a dipole correction. Its k-mesh is 2×2 shifted for structures and 3×3 shifted for energies, which are extrapolated from a Gaussian smearing of 0.2 eV. Each energy had a search for lower electronic states. rev-vdW-DF2's also tested for a magnet, and the other methods have spin only where it found one. In a bond or a structure the slab's atoms are marked (s) and the layer's (l), and z is from the slab's highest atom under the layer alone. Atoms count as bonded within 1.22 times the sum of their covalent radii plus 0.1 Å, and hollows of different stacking aren't told apart. Wavenumbers are with the slab held still, so by the reduced mass the stretch of a bond to one of its atoms is too low, by up to about half where that atom is much the lighter. The layer is held still too, so the stretch of a heavy atom's bond to one of its light atoms can be several times too low. The layer's copies are spectators, and whatever the equation names is added to them. Every structure has that same count, which stay whole on the slab but are arranged anew, and its energy is taken against the layer alone, as its own search arranged it, which needn't be the lowest way. What is added can squeeze the spectators into the rest of a small cell, which can cost more than on a wide face at this coverage. Only a metal atom that is added, bare or in a complex, may bond to spectators, and not if one of its ligands is their like. Any other bond to one counts as another species, and so as another step. Whether such a layer would form, or last at a process's temperature, isn't tested here. Each reactant and product is at its lowest found, in a cell of its own with the whole layer. But Ru(EtCp)(dmpd)* was sought by landing the free molecule, so a lower form may lie behind a barrier. A path may pass through such a form, and the values still count from the given one.", "the_layer_alone_in_rev-vdW-DF2": {"copies_by_their_bonds": {"C to 1 Ru (×5)": 2}}, "search": "The learned potential PET-MAD began 32 scans, tried tops in 80 further arrangements of the spectators, and refined the lowest. DFT tried 3 of its lowest paths, and a lower one may exist. Moves between sites, of the spectators too, are taken to be faster than the step.", "known_errors": ["Against 15 barriers of small molecules on Ru, Rh, Ir and NiAl, derived from measurements (three are those of functionals that match molecular beams, one of them RPBE), the mean absolute error was 0.41 eV (46% of the mean size) in rev-vdW-DF2, 0.50 (55%) in r²SCAN+rVV10, 0.35 (39%) in optB88-vdW and 0.16 (18%) in RPBE. On average rev-vdW-DF2 put the 7 from the gas 0.56 eV (77%) too low, the 5 splittings on the surface 0.29 eV (31%) too low and the 3 recombinations 0.28 eV (22%) too high. In rev-vdW-DF2, 29 differences between them of over 0.2 eV (0.87 on average) were 58% off, and 86% had the right sign. So rev-vdW-DF2 missed our pass mark (0.2 eV and 25%, with differences under 50% off and 85% right in sign). RPBE met it. Trends between faces are barely tested. No measured case had a halogen, a precursor or a large ligand, or was on Mo or a silicide.", "In all 26 whole reactions that were checked against tabulated enthalpies (of metal halides, carbonyls and RuO₄), all four methods put the way from the gaseous precursor to the film too far uphill, by a mean 1.6 to 1.9 eV a molecule (47% to 57% of the mean size). Their spread doesn't show this error, and how it's shared among the steps is unknown.", "That check is of clean faces. Among spectators only two values were checked, water's binding among O on Ru and CO's barrier to burning among O on Rh (with 0.44 of a layer, against the measured 0.5), and the mean absolute error was 0.18 eV (20% of the mean size) in rev-vdW-DF2, 0.33 (37%) in r²SCAN+rVV10, 0.18 (21%) in optB88-vdW and 0.27 (30%) in RPBE. These are too few for a pass.", "A lower arrangement may exist. A fragment that is no step's reactant has seldom had such a start.", "Of 161 random states and tops on covered faces, a search twice as long from another seed found one lower by over 0.1 eV for 29 (18%), by 1.12 eV at most, and only a higher one for 25. It found one for 1 of the 2 that had none.", "In 14 random cases with no spin in the narrower cells, VASP's r²SCAN+rVV10 gave the saddles' heights over their two ends within 0.008 eV of this program's on average (1.0% of their mean size), and 0.04 eV at worst."], "outcome": "On the lowest proposed path DFT couldn't converge this step's saddle, so the barrier is only an estimate, which may be too high or too low. The top is no stationary point: DFT relaxed it with its reacting coordinates held where PET-MAD's path was highest, and with springs on any other bond within the adsorbate that was about to part. Its distances from the slab were held too, as a first relaxation slid away from that point or was otherwise unsound. ", "in_rev-vdW-DF2": {"apart": {"Ru(EtCp)(dmpd)*": "C to 1 Ru (×2); C to 2 Ru"}, "at_the_top": {"bonds_to_the_slab_Å": {"C2–Ru(s)": [2.16], "C10–Ru(s)": [2.33], "C13–Ru(s)": [2.19]}, "own_bonds_Å": {"Ru1–H3": 2.02, "C2–C5": 1.46, "C5–C6": 1.51, "C5–C10": 1.42, "C10–C12": 1.44, "C12–C13": 1.44, "C12–C16": 1.51, "C20–C24": 1.54, "Ru1–C27": 2.1, "C24–C27": 1.49, "Ru1–C28": 2.14, "C27–C28": 1.45, "Ru1–C30": 2.16, "C28–C30": 1.43, "Ru1–C32": 2.15, "C30–C32": 1.44, "Ru1–C34": 2.1, "C27–C34": 1.45, "C32–C34": 1.44}, "bader_charge_e": -0.21, "bader_charges_e": {"Ru1": 0.48, "C2": -0.18, "C5": -0.05, "C6": -0.0, "C10": -0.11, "C12": -0.06, "C13": -0.15, "C16": -0.01, "C20": 0.03, "C24": 0.08, "C27": -0.07, "C28": -0.1, "C30": -0.09, "C32": -0.08, "C34": -0.09}, "work_function_eV": {"the_layer_alone": 4.08, "with_it": 3.21}, "wavenumbers_cm-1": "58i 21 37 43 52 60 66 71 90 92 95 139 143 180 209 222 258 260 268 290 314 325 355 373 407 416 417 458 481 514 546 572 586 601 648 703 768 769 784 788 794 804 817 819 825 834 856 867 938 948 949 971 982 994 1000 1014 1021 1023 1030 1041 1128 1189 1199 1213 1240 1291 1299 1319 1329 1339 1344 1347 1353 1358 1373 1382 1384 1390 1421 1424 1432 1435 1445 1459 1461 2597 2637 2801 2821 2873 2882 2941 2947 2982 3001 3011 3012 3015 3019 3020 3023 3110 3117 3129 3140", "to_the_nearest_spectators_Å": ["H15–H(l) 2.11", "Ru1–H(l) 2.36"]}}, "notes": ["The clean face's top is no saddle.", "The two faces' tops are bound in unlike ways, so their difference includes a change of path.", "In RPBE the reactant lies above the free molecule at this structure, so barriers and rates from that state mean little there."], "run_times": ["a search for a fragment's layers with the learned potential PET-MAD (244 atoms): 4,527 s on 16 vCPUs (AMD EPYC).", "anneals by molecular dynamics, and relaxations with a learned potential, and not DFT (132 atoms): 118 s on one shared H100.", "relaxations with a learned potential, and not DFT (132 atoms): 2 s on one shared H100.", "rev-vdW-DF2 relaxation of a slab in our DFT code, 4 runs (132 atoms): 571 to 856 s each on 16 vCPUs (AMD EPYC).", "rev-vdW-DF2 single point on a slab in our DFT code, with a search for lower electronic states, 2 runs (132 atoms): 63 to 783 s each on 16 vCPUs (AMD EPYC).", "a search for a fragment's poses with the learned potential PET-MAD (135 atoms): 786 s on 16 vCPUs (AMD EPYC).", "a search for a step's saddles with the learned potential PET-MAD, 2 runs (135 to 167 atoms): 6,325 to 8,348 s each on 16 vCPUs (AMD EPYC, Intel Xeon).", "a search for a fragment's poses among spectators with the learned potential PET-MAD (167 atoms): 872 s on 16 vCPUs (Intel Xeon).", "rev-vdW-DF2 search for a saddle and its ends in our DFT code, with the learned potential PET-MAD choosing the steps, 2 runs (167 atoms): 5,548 to 9,966 s each on 16 vCPUs (AMD EPYC, Intel Xeon).", "r²SCAN+rVV10 single point on a slab in our DFT code, with a search for lower electronic states, 2 runs (132 to 167 atoms): 527 to 989 s each on 16 vCPUs (AMD EPYC, Intel Xeon).", "optB88-vdW single point on a slab in our DFT code, with a search for lower electronic states, 2 runs (132 to 167 atoms): 120 to 284 s each on 16 vCPUs (AMD EPYC, Intel Xeon).", "RPBE single point on a slab in our DFT code, with a search for lower electronic states, 2 runs (132 to 167 atoms): 112 to 265 s each on 16 vCPUs (AMD EPYC, Intel Xeon).", "rev-vdW-DF2 relaxation of a held top in our DFT code, with the learned potential PET-MAD choosing the steps (167 atoms): 269 s on 16 vCPUs (AMD EPYC).", "a run of our DFT code that needed more memory (167 atoms): 796 s on 16 vCPUs (Intel Xeon).", "rev-vdW-DF2 single point on a slab in our DFT code, with a search for lower electronic states (167 atoms): 701 s on 32 vCPUs (AMD EPYC).", "rev-vdW-DF2 force constants of an adsorbate by finite differences in our DFT code, 6 runs (167 atoms): 1,518 to 2,694 s each on 16 vCPUs (AMD EPYC, Intel Xeon)."]}